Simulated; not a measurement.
{"formula": "Ba2InO3F", "space_group": "P4/nmm", "property": "point defect", "of": {"defect": "In vacancy"}, "method": {"name": "r²SCAN supercell at one k-point, searched from several starting structures in PBEsol, corrected for its size, and set against HSE06's band edges", "program": "VASP 6.6.1, with our DFT code for the band edges and the permittivity, and pydefect 0.10.1 for the correction"}, "notes": ["Charges from +3 to −3 were calculated, in a supercell of 112 atoms whose images lie 11.8 Å apart. There, at one mean-value k-point, away from Γ, VASP relaxed 50 defect structures with PBEsol, and then, with r²SCAN, the best at each charge that the defect held. A relaxation stops, often at its first step in the second functional, once it is predicted to gain under 4 meV more in the first or 8 meV in the second, and that gain is counted. One that runs out of steps may have up to 50 meV left. The size correction (after Kumagai and Oba) uses a static permittivity of 15 to 23 by axis.", "Only the nearest neighbours are listed, so longer bonds may be left out.", "The remaining notes are on the crystal's structure and ground state.", "The gap in r²SCAN is typically 20 to 30% too narrow, by our tests."], "caution": "Some of these results are doubtful; see the notes after them.", "structure": {"origin_choice": 2, "cell": {"a": 4.178, "c": 13.923}, "sites": [["Ba", "2c", 0.25, 0.25, 0.1021], ["Ba", "2c", 0.25, 0.25, 0.3801], ["In", "2c", 0.25, 0.25, 0.7663], ["O", "2c", 0.25, 0.25, 0.9179], ["O", "4f", 0.75, 0.25, 0.2591], ["F", "2c", 0.25, 0.25, 0.5743]], "relaxed_in": "r²SCAN", "starting_structure": "a calculated one from the Materials Project"}, "values": {"stable_charges": null, "transition_levels": null, "formation_energy_with_fermi_level_at_valence_band_top_eV": null, "formation_energy_with_fermi_level_in_mid_gap_eV": null}, "ground_state": {"method": "r²SCAN", "program": "our DFT code", "energy_above_hull_meV_per_atom": 0, "magnetic_order": "none"}, "notes_on_the_results": {"notes": ["The band edges are HSE06's, by our DFT code, 3.6 eV apart. Aligned by the mean electrostatic potential, HSE06's valence-band top lies 0.61 eV below r²SCAN's, and its conduction-band bottom 0.21 eV above r²SCAN's, whose gap is 2.80 eV with the supercell's settings. Unless it is said below, a deep level stays put while those edges move, so its depth changes by that edge's shift.", "The defect's levels aren't settled, since at a charge of −1 a run didn't finish or didn't settle.", "The study goes on without counting those runs of the defect, so none of the numbers below is settled. As the Fermi level rises through the gap, the defect's charge goes from +1 to 0, then −2, then −3. (+1/0) lies 0.68 eV above the valence-band top and 2.95 eV below the conduction-band bottom. (0/−2) isn't settled: at a charge of −1, a state that holds its hole may be missing. The charge of 0 may not be stable at all, since the state at a charge of −1 may lie lower. (−2/−3) lies 1.68 eV above the valence-band top and 1.94 eV below the conduction-band bottom: its hole traps itself on a single O (one with 5 Ba neighbours). That comes from the closed shell's own orbital, counted from the band edge, which avoids the self-interaction that spreads such a carrier. This level moves with that edge, so HSE06's shift is no part of its depth.", "At a charge of −3, its 5 nearest O (at first 2.12 Å away) move about 0.15 Å outwards. At a charge of 0, with one unpaired electron and 73% of the atoms' spin on two O, one O atom nearby moves 3.0 Å, into the empty site, and then has 1 O at 1.35 Å. At a charge of +1, one O atom nearby moves 1.9 Å, into the empty site, and then has 2 O at 1.44 to 1.51 Å. At a charge of −2 the defect has the trapped hole. 81% of its orbital is on one O, with 11% on one Ba nearby. The O's 5 bonds to Ba, of 2.42 to 2.75 Å, lengthen by between 0.06 and 0.17 Å.", "Formation energy, not settled: 1.97 eV with the Fermi level in mid-gap (3.28 eV at the valence-band top and −3.47 eV at the conduction-band bottom), under the conditions of growth that favour the defect most, with a chemical potential, counted from the element at 0 K, of −3.48 eV for In, in equilibrium with O₂ gas at 1000 K and 1 bar, solid BaF₂ from the Materials Project and solid BaO from the Materials Project. Under the conditions that favour it least, it costs 3.48 eV more. Where the energy is below zero, the defect would form until it had moved the Fermi level.", "At a charge of −2 the defect can capture an electron from the conduction-band bottom, which frees 1.94 eV. Its luminescence isn't settled, since its levels aren't, so these numbers are only for information. The atoms then move, by 4.5 amu^½ Å in mass-weighted distance, and give 0.89 eV to phonons, so the emission peaks at 1.05 eV. Of that relaxation, 0.30 eV is the correction for the cell's size, mostly for the ions' polarisation beyond it. The motion and its forces are only those within the cell. By the forces that set off that motion, the phonons' mean energy is 34 meV, and so the Huang–Rhys factor is 26. That makes the band 0.41 eV wide at half its height in the cold, and 0.54 eV at 300 K. The two states' parabolas cross 0.31 eV up, which is the classical barrier to capture without light. Any error in HSE06's gap passes into these energies.", "At a charge of +3 and −1 at least one starting structure didn't settle, or rearranged the whole cell, and is left out. At a charge of −1 or above, the vacancy's holes can bond the anions around it in many ways. So further starting structures brought those anions together, or moved one towards the empty site. The most promising new structures, if any, were also relaxed in r²SCAN, and count where it finds them clearly lower. A still lower one isn't ruled out.", "These further numbers aren't settled. States at a charge of +2 and −1 aren't counted, since this method can't put a further, loosely held hole on the same footing as the trapped first one. If they are counted, then by r²SCAN's own states, at +3, +2, +1, 0, −1, −2 and −3, without the trapped one, (+2/+1) lies 0.44 eV above the valence-band top, (0/−1) lies 0.98 eV above the valence-band top and (−1/−2) lies 1.14 eV above the valence-band top."], "on_the_method": {"known_error": "This sort of defect wasn't checked systematically, but donors' levels deeper than 0.1 eV were 0.4 eV from measured ones on average, and anion vacancies' 0.6 eV; formation energies were 0.5 eV off for Schottky and Frenkel pairs, nearly all in halides, and a like calculation of neutral oxygen vacancies was 0.8 eV off."}}, "run_times": {"this_property": ["Our DFT code, r²SCAN single point (14 atoms, 36 k-points): 6 s on 4 vCPUs (AMD EPYC).", "Our DFT code, HSE06 single point with band energies (14 atoms, 36 k-points, bands at 1 k-point): 43 s on 16 vCPUs (AMD EPYC).", "Our DFT code, r²SCAN single point with band energies (14 atoms, 147 k-points, bands at 4 k-points): 11 s on 4 vCPUs (AMD EPYC).", "Our DFT code, r²SCAN DFPT Γ-point phonons, permittivity and Born charges with their ground state (14 atoms, 36 k-points, further k-points of its own for the field's response): 23 s on 16 vCPUs (AMD EPYC).", "pydefect, finite-size charge corrections, 61 runs: 2 to 4 s each on 4 vCPUs, summing to 2.4 min.", "Its runs, timed or not, include those on the perfect crystal, and any on an element, but not those behind its hull of competing phases."]}}